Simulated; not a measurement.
{"formula": "CdZnSe2", "space_group": "I-42d", "property": "point defect", "of": {"defect": "Li on Cd's site"}, "method": {"name": "HSE06 supercell at one k-point, with the atoms held where r²SCAN+rVV10 left them after a search in PBEsol, and corrected for its size", "program": "VASP 6.6.1, with our DFT code for the band gap and the permittivities, and pydefect 0.10.1 for the correction", "known_error": "Only two deep acceptors' levels were checked, which were 0.06 and 0.13 eV deeper than measured."}, "notes": ["Charges from +1 to −1 were calculated, in a supercell of 48 atoms whose images lie 11.0 Å apart. There, at one mean-value k-point, away from Γ, VASP relaxed ten defect structures with PBEsol, and then, with r²SCAN+rVV10, the best at each charge that the defect held. A relaxation stops, often at its first step in the second functional, once it is predicted to gain under 4 meV more in the first or 8 meV in the second, and that gain is counted. One that runs out of steps may have up to 50 meV left. The size correction (after Kumagai and Oba) uses a static permittivity of 9.7.", "This Li has no valence electron left to give once the defect's charge is −1, so at +1 the further holes are on the host's atoms. Only the nearest neighbours are listed, so longer bonds may be left out.", "The remaining notes are on the crystal's structure and ground state.", "The gap in r²SCAN+rVV10 is typically 20 to 30% too narrow, by our tests."], "caution": "Some of these results are doubtful; see the notes after them.", "values": {"host_band_gap_eV": 1.9, "stable_charges": [1, -1], "further_charges_may_be_stable": true, "transition_levels": [{"charges": "+1/-1", "above_valence_band_eV": 0.07, "below_conduction_band_eV": 1.83}]}, "structure": {"cell": {"a": 5.895, "c": 11.604}, "sites": [["Cd", "4a", 0, 0, 0], ["Zn", "4b", 0, 0, 0.5], ["Se", "8d", 0.278, 0.25, 0.125]], "relaxed_in": "r²SCAN+rVV10", "starting_structure": "a calculated one from the Alexandria database"}, "ground_state": {"method": "r²SCAN+rVV10", "program": "our DFT code", "energy_above_hull_meV_per_atom": 4, "magnetic_order": "none"}, "notes_on_the_results": {"notes": ["VASP then ran HSE06 on three of the defect's structures and on the perfect cell, with the atoms held. Those are the states that were stable in r²SCAN or might become so, and the hybrid hasn't tested any other charge. The valence-band top is the perfect cell's highest level, moved by r²SCAN's step from its k-point to the true top, and the gap of 1.9 eV is HSE06's by our DFT code.", "As the Fermi level rises through the gap, the defect's charge goes from +1 to −1. (+1/−1) lies 0.07 eV above the valence-band top and 1.83 eV below the conduction-band bottom. It takes more than one electron at once, but there the charge 0 lies 0.00 eV higher by a hydrogen-like estimate, so near that a negative U isn't shown.", "Counting from the valence-band top, the study from r²SCAN+rVV10's energies, in the same gap, has (0/−1) shallow, about 0.07 eV from the valence-band top by a hydrogen-like model.", "At a charge of −1, it has 4 Se at 2.53 Å, where Cd had 4 Se at 2.64 Å. At a charge of +1, it has 4 Se at 2.39 to 2.53 Å, where Cd had 4 Se at 2.64 Å, and lies 0.5 Å off the site, and one Se atom has moved 1.1 Å off its site, and two Se have formed a bond of 2.44 Å.", "In HSE06 some of the charge is in a band at a charge of 0, so that state is left out.", "These further numbers aren't settled. A state at a charge of 0 isn't counted, since some of the charge is in a band. If it is counted, then by HSE06's own states, at +1, 0 and −1, (0/−1) lies 0.18 eV above the valence-band top. The energy of so spread a hole depends on the cell. At its one k-point, the perfect crystal's highest filled level lies 0.14 eV below the valence-band top, and the hole gains up to 0.11 eV by exchange with itself.", "A charge of 0 came out stable in r²SCAN, and here its energy is only an estimate, so the level that skips it may be false.", "The level (+1/−1) lies so near the valence-band top that the charge +1 may not be stable."]}, "run_times": {"this_property": ["Our DFT code, r²SCAN single point, 2 runs (8 atoms): 6 s (75 k-points) and 8 s (200 k-points) on 4 vCPUs (AMD EPYC).", "Our DFT code, r²SCAN single point with band energies, 3 runs (8 atoms): from 6 s (75 k-points, bands at 3 k-points) to 10 s (5×5×5 k-mesh, bands at 4 k-points) on 4 vCPUs (AMD EPYC), summing to 26 s.", "Our DFT code, HSE06 single point (8 atoms, 75 k-points): 26 s on 16 vCPUs (AMD EPYC).", "Our DFT code, r²SCAN DFPT Γ-point phonons, permittivity and Born charges with their ground state (8 atoms, 147 k-points, further k-points of its own for the field's response): 54 s on 16 vCPUs (AMD EPYC).", "pydefect, finite-size charge corrections, 11 runs: 2 to 3 s each on 4 vCPUs (AMD EPYC), summing to 25 s.", "Its runs, timed or not, include those on the perfect crystal, and the semilocal search for the defect's structures."]}}